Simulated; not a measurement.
{"formula": "Sc3NiSi2", "space_group": "Pnma", "property": "electric field gradients and quadrupole couplings", "method": {"name": "r²SCAN", "program": "our DFT code", "known_error": "In our tests on 74 crystals, 83 quadrupole couplings of various elements lay typically 10% from the measured ones, and within 25% four times in five, though small ones can be far off."}, "notes": ["The gradients are for atoms at rest. Vzz is the tensor's principal value of largest size. A coupling is the size of eQVzz/h, for the isotope's tabulated quadrupole moment Q (Stone, IAEA, INDC(NDS)-0833, 2021). A site's number counts its element's sites in the structure's order.", "The gradient at Ni is less sure than the known error says. In our repeats of gradients over 0.3 × 10²¹ V/m² that passed our other checks, our DFT code's and VASP's sizes differed by over a quarter at 17 of 48 sites of Ni and 12 of 44 of Ir, against 4% of all others."], "caution": "Some of these results are doubtful; see the notes after them.", "values": {"sites": {"Sc1": {"Vzz_1e21_V_per_m2": -1.6, "asymmetry": 0.17, "Vzz_axis": "along c", "isotope": "45Sc", "quadrupole_coupling_size_MHz": 8.51, "highest_NQR_line_MHz": 1.82}, "Sc2": {"Vzz_1e21_V_per_m2": 2.89, "asymmetry": 0.61, "Vzz_axis": "at 88° to its shortest bond (to Ni)", "isotope": "45Sc", "quadrupole_coupling_size_MHz": 15.4, "highest_NQR_line_MHz": 3.16}, "Sc3": {"Vzz_1e21_V_per_m2": 1.9, "asymmetry": 0.67, "Vzz_axis": "towards a neighbouring Si", "isotope": "45Sc", "quadrupole_coupling_size_MHz": 10.1, "highest_NQR_line_MHz": 2.07}, "Ni": {"Vzz_1e21_V_per_m2": 5.92, "asymmetry": 0.44, "isotope": "61Ni", "quadrupole_coupling_size_MHz": 23.2, "highest_NQR_line_MHz": 12.0}, "Si1": {"Vzz_1e21_V_per_m2": 1.8, "asymmetry": 0.03}, "Si2": {"Vzz_1e21_V_per_m2": 1.18, "asymmetry": 0.71}}}, "structure": {"cell": {"a": 10.597, "b": 3.934, "c": 10.406}, "sites": [["Sc", "4c", 0.0563, 0.25, 0.1225], ["Sc", "4c", 0.2174, 0.25, 0.8032], ["Sc", "4c", 0.3798, 0.25, 0.0613], ["Ni", "4c", 0.1299, 0.25, 0.363], ["Si", "4c", 0.3049, 0.25, 0.4988], ["Si", "4c", 0.4799, 0.25, 0.812]], "relaxed_in": "r²SCAN", "starting_structure": "a calculated one from the Alexandria database"}, "ground_state": {"method": "r²SCAN", "program": "our DFT code", "energy_above_hull_meV_per_atom": 28, "magnetic_order": "none"}, "notes_on_the_results": {"notes": ["At Ni, Si1 and Si2, a coarser mesh of k-points may change the gradient by up to a quarter, or by 0.04 × 10²¹ V/m² where it is small."]}, "run_times": {"this_property": ["Our DFT code, r²SCAN single point with electric field gradients, 2 runs (24 atoms): 23 s (224 k-points) and 40 s (450 k-points) on 16 vCPUs (AMD EPYC)."]}}